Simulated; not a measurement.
{"material": "amorphous Mg₀.₇Al₀.₃O₁.₁₅ on 4H-SiC", "family": "amorphous insulators on GaN and silicon carbide", "design": {"channel": "4H-SiC", "host": "Mg", "guest": "Al", "share": 0.3, "nitrogen": 0}, "what": "one cell of amorphous Mg₀.₇Al₀.₃O₁.₁₅", "formula": "Al18Mg42O69", "method": "Quenched from the melt with the learned potential PET-MAD, which also gave the vibrations, and relaxed with its cell in r²SCAN (our DFT code). The gap with vibrations is from one snapshot, so its difference from the gap at rest is noisy. A gap is at Γ. It passes over one filled level for every 20 anions, and up to as many empty ones that are spread over fewer than ten atoms. The optical permittivity is from r²SCAN in VASP.", "check_against_measurements": {"summary": "Barriers for holes were compared with 18 photoemission values from three groups, mostly of simple oxides on GaN. A change of insulator within one group's values was 0.63 eV off, against 1.03 eV for predicting no change, but among the metal oxides alone it was hardly better than predicting no change. Barriers for electrons failed the same check (1.6 eV off, no better than no change), and oxynitrides, the interface's own dipole and the other properties are unchecked.", "properties": {"barrier for holes": {"bar": "missed, with an error in a change of 0.63 eV, where 0.5 was allowed and predicting no change gives 1.03", "least_change_taken_as_resolved": "0.65 eV"}}, "failed": {"barrier for electrons": "an error in a change of 1.63 eV, against a bar of 0.50 and 1.60 for predicting no change"}}, "known_limit": "Against 12 measured cases on GaN and SiC, ten of this method's conduction edges were within about 0.8 eV, as often high as low. MgO's was about 3 eV too low, and that of an oxide of Al and Ti 1.5 eV too high. So a change in the barrier for electrons between insulators was no better than predicting none.", "caveats": ["By our own rule, a cell is partly crystallised if its cations' strongest Bragg peak is over half a perfect crystal's. Glassy ones have 0.15 to 0.4 of it, and some lie between.", "The hybrid's gaps of these glasses can miss those of real films by about 2 eV either way. Silica's is 9.9 eV against a measured 8.9 (Afanas'ev and Stesmans, 2000), and MgO's barriers on GaN are 2.3 eV for holes and 0.1 for electrons, against a measured 1.2 and 2.8 (Supardan and colleagues, 2019)."], "quench_ps": 15.0, "partly_crystallised": false, "density_g_cm3": 2.893, "optical_permittivity_zz": 2.737, "gap_ev": {"r2scan": 3.646, "hse06": 4.65, "dielectric_dependent_pbe0": 6.488, "dielectric_dependent_pbe0_with_vibrations": 6.457}, "cations": {"Al": {"anions_around": 4.111, "median_bond_angstrom": 1.776}, "Mg": {"anions_around": 4.667, "median_bond_angstrom": 2.026}}, "largest_force_left_ev_angstrom": 0.062, "structure_from_learned_potential": {"lattice_angstrom": [[11.436, 0.0, 0.0], [0.0, 11.436, 0.0], [0.0, 0.0, 11.436]], "sites_fractional": [["O", 0.3293, 0.1908, 0.3695], ["Mg", 0.3278, 0.5886, 0.3705], ["Mg", 0.3883, 0.473, 0.6245], ["O", 0.8394, 0.0549, 0.1196], ["O", 0.1654, 0.4462, 0.1446], ["Al", 0.8883, 0.3378, 0.4025], ["Mg", 0.7892, 0.1289, 0.4597], ["Al", 0.9931, 0.0997, 0.133], ["O", 0.4316, 0.5291, 0.7922], ["O", 0.2901, 0.7218, 0.8114], ["Mg", 0.868, 0.8703, 0.4981], ["Al", 0.0242, 0.1303, 0.5573], ["Mg", 0.7437, 0.7361, 0.7173], ["O", 0.3092, 0.8963, 0.6138], ["O", 0.9915, 0.2464, 0.0919], ["O", 0.7474, 0.3801, 0.6916], ["O", 0.9531, 0.8512, 0.8501], ["Mg", 0.7609, 0.9682, 0.2447], ["Mg", 0.4124, 0.7028, 0.0871], ["O", 0.658, 0.0587, 0.3509], ["Al", 0.072, 0.4618, 0.2675], ["O", 0.4466, 0.8366, 0.9354], ["O", 0.6239, 0.8699, 0.1998], ["O", 0.9267, 0.7058, 0.482], ["O", 0.2045, 0.4318, 0.7716], ["Mg", 0.5943, 0.2874, 0.6379], ["Mg", 0.9002, 0.9485, 0.9825], ["O", 0.8365, 0.068, 0.8438], ["Mg", 0.0372, 0.5026, 0.797], ["Mg", 0.6972, 0.0369, 0.7233], ["O", 0.1521, 0.5567, 0.3685], ["O", 0.8094, 0.566, 0.0105], ["O", 0.2051, 0.9315, 0.8527], ["Mg", 0.0477, 0.969, 0.3654], ["Mg", 0.9209, 0.3464, 0.6569], ["O", 0.8932, 0.6425, 0.7528], ["Mg", 0.5167, 0.9545, 0.3026], ["O", 0.3462, 0.9668, 0.2637], ["O", 0.8007, 0.8994, 0.6628], ["Al", 0.1704, 0.2807, 0.7591], ["Mg", 0.0685, 0.7049, 0.3663], ["O", 0.946, 0.3611, 0.825], ["Mg", 0.2697, 0.7302, 0.632], ["Mg", 0.2731, 0.2017, 0.5406], ["O", 0.5139, 0.0051, 0.7334], ["O", 0.1295, 0.2328, 0.8963], ["O", 0.0309, 0.6894, 0.1927], ["Mg", 0.6441, 0.2095, 0.27], ["Mg", 0.1011, 0.7754, 0.8104], ["Mg", 0.6102, 0.7061, 0.2425], ["O", 0.677, 0.14, 0.5908], ["Al", 0.4882, 0.4106, 0.8712], ["Mg", 0.1981, 0.0818, 0.948], ["Al", 0.3957, 0.3254, 0.388], ["O", 0.0403, 0.0372, 0.0033], ["Al", 0.9756, 0.6446, 0.6193], ["O", 0.7146, 0.6331, 0.5859], ["O", 0.9293, 0.0252, 0.4753], ["Mg", 0.2504, 0.1142, 0.2436], ["O", 0.8099, 0.2427, 0.3095], ["O", 0.1011, 0.2663, 0.6191], ["O", 0.2653, 0.1815, 0.0904], ["O", 0.4439, 0.1901, 0.5971], ["Mg", 0.1449, 0.2994, 0.0549], ["O", 0.1016, 0.7287, 0.6468], ["Mg", 0.9072, 0.6926, 0.9235], ["O", 0.5068, 0.2813, 0.7922], ["Al", 0.9142, 0.9641, 0.7546], ["Al", 0.2747, 0.8342, 0.2317], ["O", 0.0097, 0.4948, 0.6137], ["Mg", 0.5429, 0.1208, 0.4789], ["Al", 0.2911, 0.8312, 0.9251], ["O", 0.6412, 0.9786, 0.9428], ["O", 0.0387, 0.3594, 0.3779], ["Mg", 0.6189, 0.3477, 0.0569], ["O", 0.0799, 0.6297, 0.9148], ["O", 0.5828, 0.1858, 0.113], ["O", 0.0254, 0.0432, 0.6902], ["O", 0.7854, 0.4501, 0.4507], ["O", 0.4067, 0.0922, 0.9058], ["O", 0.8385, 0.8055, 0.057], ["O", 0.7887, 0.6602, 0.2461], ["O", 0.3145, 0.5822, 0.0265], ["O", 0.904, 0.2404, 0.5259], ["O", 0.6281, 0.4605, 0.9155], ["Mg", 0.3426, 0.45, 0.1301], ["Mg", 0.2719, 0.5588, 0.864], ["O", 0.0855, 0.0734, 0.2473], ["Mg", 0.7144, 0.1185, 0.011], ["Mg", 0.1312, 0.4215, 0.5105], ["Mg", 0.9547, 0.2093, 0.9159], ["O", 0.254, 0.807, 0.0757], ["O", 0.5284, 0.7757, 0.6575], ["O", 0.3759, 0.7174, 0.256], ["Mg", 0.1486, 0.6273, 0.0758], ["Mg", 0.4255, 0.1947, 0.0419], ["O", 0.5488, 0.2869, 0.3883], ["O", 0.1631, 0.0631, 0.5044], ["O", 0.5559, 0.4545, 0.5714], ["O", 0.3043, 0.3772, 0.5076], ["O", 0.6019, 0.619, 0.3817], ["Mg", 0.7799, 0.6244, 0.4197], ["O", 0.6873, 0.4313, 0.1894], ["Mg", 0.2923, 0.9557, 0.445], ["Mg", 0.54, 0.6478, 0.538], ["Al", 0.5014, 0.9739, 0.8891], ["Al", 0.803, 0.5319, 0.163], ["O", 0.7715, 0.2804, 0.9945], ["O", 0.5807, 0.6639, 0.0786], ["Mg", 0.5949, 0.4512, 0.3448], ["O", 0.4752, 0.9577, 0.4718], ["Al", 0.8963, 0.7626, 0.194], ["O", 0.1732, 0.8419, 0.3536], ["Al", 0.4635, 0.907, 0.6163], ["Al", 0.4228, 0.1548, 0.7494], ["Mg", 0.4824, 0.7033, 0.806], ["Al", 0.7076, 0.4806, 0.5861], ["O", 0.2687, 0.1596, 0.7265], ["O", 0.3645, 0.624, 0.5379], ["O", 0.8938, 0.8704, 0.3061], ["O", 0.6569, 0.7129, 0.8659], ["O", 0.4073, 0.4486, 0.2917], ["Al", 0.6641, 0.5994, 0.967], ["O", 0.4423, 0.3657, 0.0134], ["Mg", 0.7834, 0.3932, 0.8634], ["O", 0.9237, 0.4567, 0.2135], ["Mg", 0.6586, 0.8296, 0.0296], ["Mg", 0.8511, 0.306, 0.1526], ["Mg", 0.1932, 0.0017, 0.6892]]}, "structure_after_r2scan": {"lattice_angstrom": [[11.227, 0.167, 0.055], [0.167, 11.744, -0.134], [0.055, -0.134, 11.367]], "sites_fractional": [["O", 0.335, 0.1955, 0.3661], ["Mg", 0.3306, 0.588, 0.3722], ["Mg", 0.3839, 0.4742, 0.6287], ["O", 0.8366, 0.0547, 0.1218], ["O", 0.1659, 0.4418, 0.1466], ["Al", 0.89, 0.3326, 0.402], ["Mg", 0.7939, 0.1278, 0.4516], ["Al", 0.9886, 0.1036, 0.1328], ["O", 0.431, 0.5342, 0.7964], ["O", 0.2847, 0.7263, 0.8176], ["Mg", 0.8701, 0.8698, 0.4964], ["Al", 0.0266, 0.126, 0.5576], ["Mg", 0.7394, 0.7379, 0.7138], ["O", 0.3101, 0.8942, 0.6159], ["O", 0.992, 0.2475, 0.1015], ["O", 0.7502, 0.3762, 0.6857], ["O", 0.9556, 0.8539, 0.8514], ["Mg", 0.7552, 0.962, 0.2359], ["Mg", 0.4024, 0.6975, 0.0889], ["O", 0.6557, 0.0589, 0.3446], ["Al", 0.0725, 0.4593, 0.2717], ["O", 0.4512, 0.8438, 0.925], ["O", 0.6182, 0.8627, 0.2034], ["O", 0.924, 0.7043, 0.4809], ["O", 0.2067, 0.4328, 0.7705], ["Mg", 0.595, 0.2887, 0.6292], ["Mg", 0.8981, 0.949, 0.9855], ["O", 0.8259, 0.0655, 0.8404], ["Mg", 0.0306, 0.503, 0.796], ["Mg", 0.7005, 0.0396, 0.7107], ["O", 0.1516, 0.5541, 0.3699], ["O", 0.8116, 0.5717, 0.0112], ["O", 0.2137, 0.9437, 0.8556], ["Mg", 0.0393, 0.9613, 0.3526], ["Mg", 0.9281, 0.3432, 0.653], ["O", 0.8938, 0.6487, 0.7526], ["Mg", 0.5148, 0.9545, 0.3052], ["O", 0.3423, 0.9634, 0.2735], ["O", 0.803, 0.8973, 0.6605], ["Al", 0.1705, 0.2855, 0.7627], ["Mg", 0.0692, 0.702, 0.3667], ["O", 0.9487, 0.3604, 0.823], ["Mg", 0.2715, 0.7339, 0.633], ["Mg", 0.2753, 0.2042, 0.5403], ["O", 0.5219, 0.0037, 0.7304], ["O", 0.1331, 0.2399, 0.9016], ["O", 0.0305, 0.689, 0.1938], ["Mg", 0.6448, 0.2053, 0.2678], ["Mg", 0.0994, 0.7663, 0.81], ["Mg", 0.5972, 0.704, 0.2453], ["O", 0.6814, 0.1414, 0.5836], ["Al", 0.487, 0.4145, 0.8706], ["Mg", 0.198, 0.0883, 0.9494], ["Al", 0.3984, 0.327, 0.3876], ["O", 0.032, 0.0509, 0.9937], ["Al", 0.9743, 0.643, 0.6168], ["O", 0.7152, 0.6258, 0.588], ["O", 0.9328, 0.0214, 0.4759], ["Mg", 0.25, 0.1118, 0.2484], ["O", 0.8112, 0.2431, 0.3058], ["O", 0.1003, 0.2663, 0.6224], ["O", 0.2668, 0.1763, 0.0945], ["O", 0.4459, 0.1898, 0.5973], ["Mg", 0.1471, 0.2965, 0.0628], ["O", 0.1023, 0.7221, 0.644], ["Mg", 0.9008, 0.6974, 0.9226], ["O", 0.5083, 0.2881, 0.7882], ["Al", 0.9152, 0.9637, 0.7557], ["Al", 0.2747, 0.8346, 0.2348], ["O", 0.0061, 0.4947, 0.6126], ["Mg", 0.5435, 0.1178, 0.4777], ["Al", 0.2938, 0.8408, 0.9262], ["O", 0.6419, 0.9752, 0.957], ["O", 0.0416, 0.3585, 0.3781], ["Mg", 0.6198, 0.3489, 0.0551], ["O", 0.0774, 0.6262, 0.9136], ["O", 0.5858, 0.1937, 0.1101], ["O", 0.0249, 0.0443, 0.6918], ["O", 0.7852, 0.447, 0.4466], ["O", 0.4183, 0.1016, 0.9027], ["O", 0.8373, 0.8085, 0.0596], ["O", 0.785, 0.662, 0.247], ["O", 0.306, 0.5803, 0.0313], ["O", 0.908, 0.2358, 0.5207], ["O", 0.6293, 0.4601, 0.9167], ["Mg", 0.3432, 0.4522, 0.1313], ["Mg", 0.2652, 0.5644, 0.8655], ["O", 0.0847, 0.0652, 0.242], ["Mg", 0.7165, 0.1189, 0.0044], ["Mg", 0.1329, 0.4225, 0.5113], ["Mg", 0.956, 0.2125, 0.9204], ["O", 0.2639, 0.8166, 0.0773], ["O", 0.5304, 0.7734, 0.6576], ["O", 0.3751, 0.716, 0.26], ["Mg", 0.1353, 0.6093, 0.0768], ["Mg", 0.4267, 0.2, 0.042], ["O", 0.5543, 0.2893, 0.3902], ["O", 0.1712, 0.0678, 0.5068], ["O", 0.5549, 0.4553, 0.5723], ["O", 0.3054, 0.3768, 0.5102], ["O", 0.5979, 0.6143, 0.3817], ["Mg", 0.7782, 0.6205, 0.4197], ["O", 0.6919, 0.4346, 0.1843], ["Mg", 0.2901, 0.9511, 0.4497], ["Mg", 0.5383, 0.6405, 0.5415], ["Al", 0.5074, 0.9777, 0.8874], ["Al", 0.8041, 0.5362, 0.1619], ["O", 0.7764, 0.2771, 0.9891], ["O", 0.5735, 0.6624, 0.0766], ["Mg", 0.601, 0.4484, 0.3456], ["O", 0.4802, 0.9567, 0.4759], ["Al", 0.892, 0.7604, 0.1957], ["O", 0.1687, 0.8388, 0.3558], ["Al", 0.4674, 0.9048, 0.6183], ["Al", 0.427, 0.1611, 0.7505], ["Mg", 0.4831, 0.7056, 0.8077], ["Al", 0.709, 0.4779, 0.5859], ["O", 0.2704, 0.1635, 0.7299], ["O", 0.3619, 0.6207, 0.5415], ["O", 0.8882, 0.869, 0.3072], ["O", 0.6588, 0.7089, 0.8668], ["O", 0.4084, 0.447, 0.2928], ["Al", 0.6637, 0.5974, 0.9654], ["O", 0.4404, 0.3668, 0.0114], ["Mg", 0.7803, 0.3831, 0.8567], ["O", 0.9262, 0.4612, 0.213], ["Mg", 0.6495, 0.8254, 0.0301], ["Mg", 0.8472, 0.3154, 0.1527], ["Mg", 0.1983, 0.0087, 0.6948]]}, "run_times": ["r²SCAN and HSE06 on the channel's crystal in our DFT code (8 atoms): 8 s on 16 vCPUs (Intel Xeon).", "melt, quench and vibrations of the glass with PET-MAD, 6 runs (129 atoms): 3,215 to 3,412 s each on 4 vCPUs (AMD EPYC).", "r²SCAN relaxation of the glass in our DFT code, 6 runs (129 atoms): 93 to 545 s each on 16 vCPUs (AMD EPYC, Intel Xeon).", "levels of the glass in our DFT code, once with HSE06 and twice with dielectric-dependent PBE0, 6 runs (129 atoms): 276 to 616 s each on 16 vCPUs (AMD EPYC, Intel Xeon).", "melt and quench of the insulator on the channel with PET-MAD, 10 runs (296 atoms): 680 to 1,750 s each on 16 vCPUs (AMD EPYC, Intel Xeon).", "r²SCAN relaxation of the stack in our DFT code, 10 runs (392 atoms): 143 to 506 s each on 16 vCPUs (AMD EPYC, Intel Xeon)."]}